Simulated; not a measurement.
{"formula": "ZnTe", "space_group": "F-43m", "property": "the optical frequencies, with the atoms that move in each", "method": {"name": "lattice dynamics at Γ, starting from the crystal as relaxed in r²SCAN+rVV10", "program": "our DFT code", "run_in": "r²SCAN+rVV10", "as_run": ["Our DFT code calculated the vibrations at Γ from displacements in r²SCAN+rVV10, for the relaxed crystal."], "in_general": "The harmonic frequencies at the zone centre of the primitive cell are calculated in the ground state's own method and magnetic order, for a metal or an insulator. They leave out the longitudinal shift, anharmonicity and the rest of the zone, so they can't show that a crystal is stable. Against 15 or more crystals' measurements, r²SCAN's and HSE06's highest frequency was typically 2 or 3% off, more if soft. Our DFT code gives the force constants, or VASP the forces on displaced atoms, from which our own scripts take them. The scripts impose the crystal's symmetry and the acoustic sum rule, and find the modes."}, "notes": ["Our DFT code calculated the vibrations at Γ from displacements in r²SCAN+rVV10, for the relaxed crystal."], "values": {"lowest_optical_vibration_at_Γ_in_cm⁻¹": 181, "highest_vibration_at_Γ_without_the_longitudinal_shift_in_cm⁻¹": 181}, "structure": {"cell": {"a": 6.082}, "sites": [["Zn", "4a", 0, 0, 0], ["Te", "4c", 0.25, 0.25, 0.25]], "relaxed_in": "r²SCAN+rVV10", "starting_structure": "a measured one from the Crystallography Open Database"}, "notes_on_the_results": {"notes": ["Optical vibrations at Γ in cm⁻¹: 181 (×3). Its kinetic energy is 66% Zn and 34% Te. In a polar crystal these are the transverse frequencies.", "Each element's frequency in cm⁻¹, if one of its atoms moved in every primitive cell, all in step, with the other atoms held, as a root mean square over sites and directions: Zn 147 and Te 105. The root mean square of all the frequencies at Γ, with the three acoustic ones as zero, is 128 cm⁻¹."]}, "run_times": {"this_calculation": ["Our DFT code, r²SCAN+rVV10 finite-difference Γ-point phonons with their ground state (2 atoms, 7×7×7 k-mesh): 22 s on 4 vCPUs (Intel Xeon)."]}}